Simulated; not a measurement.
{"material": "amorphous SiO₂/largely crystalline HfO₂ with an oxide layer of 50% B and 50% Ce", "family": "dipole layers between amorphous silica and largely crystalline hafnia", "design": {"dopant": "B", "codopant": "Ce", "share": 50}, "added_cations_1e14_per_cm2": {"B": 3.63, "Ce": 3.63}, "method": "Learned potentials made this structure. NEP89 quenched the two films, and PET-MAD relaxed them, and then, with every mass set to 25 u, melted the middle of the stack at 5000 K, held it at 3200 K for 4.5 ps, cooled it to 1400 K in 9 ps and then to 100 K, and relaxed it. r²SCAN at 500 eV (PAW, Γ point, dipole correction) then relaxed it for up to 12 steps, towards 0.12 eV/Å. Atoms tagged 0 stayed where the potentials put them, and those tagged 2 moved as one body. The undoped stacks' and crystalline oxides' values were calculated beforehand in the DFT code, with the same PAW files. A threshold shift is the vacuum step of a blank, which is the same stack with a layer of HfO₂, less this stack's.", "check_against_measurements": "This method missed its check: for six elements, differences between mean shifts were 0.32 V off, where 0.25 was allowed and predicting no change gives 0.44. That supports a large change's direction, and not its size. The other quantities are unchecked. No measured shift was compared for B. No measured shift was compared for Ce.", "limits": "There is no silicon channel, gate metal or fixed charge, and the layer was put at the interface by hand. The potentials have no explicit long-range electrostatics. PET-MAD's energies favour large dipoles more than r²SCAN's do, so it probably exaggerates differences between layers. The slab's free faces can set its gap. The melt's height is fixed by an assumed volume for each oxide, which the added thickness mostly repeats.", "note": "This is one small glass. Its step scatters from glass to glass by 0.6 to 1.2 V, depending on the layer, so only the mean of many is a prediction. A state's shares are as the DFT code divides it among the atoms, and another division would give other shares.", "zero_of_the_shifts": "The blank only adds HfO₂ to HfO₂, which should shift nothing, yet its vacuum step lies 0.26 ± 0.05 V from that of the stack with no layer, for an unknown cause. So the zero of these shifts is unsure by about that much, and those from the blank were mostly more negative than the measured ones.", "threshold_shift_of_all_cells_V": {"mean": -0.518, "standard_error": 0.064, "cells": 124, "mean_from_the_stack_with_no_layer": -0.257}, "r2SCAN": {"vacuum_step_hafnia_less_silica_eV": -0.654, "slab_gap_eV": 1.433, "highest_filled_state_shares": {"Si": 0.0, "O": 0.95, "Hf": 0.05, "B": 0.0, "Ce": 0.0}, "lowest_empty_state_shares": {"Si": 0.0, "O": 0.03, "Hf": 0.0, "B": 0.0, "Ce": 0.97}, "threshold_shift_V": -0.308, "largest_force_left_eV_per_angstrom": 0.079, "dopants": {"B": {"effective_coordination_number": 2.96, "oxygen_bond_angstrom": 1.375, "share_of_its_oxygens_on_Si": 0.0, "share_of_its_oxygens_on_Hf": 0.83}, "Ce": {"effective_coordination_number": 4.81, "oxygen_bond_angstrom": 2.213, "share_of_its_oxygens_on_Si": 0.0, "share_of_its_oxygens_on_Hf": 0.83}}, "Si_O_Si_bridges": 46, "oxygens_on_one_Si": 4, "O_O_bonds": 0}, "structure_from_the_learned_potentials": {"cell_angstrom": [10.5, 10.5, 29.0], "elements": "Si O Si O O Si Si O Si O O O O Si O Si O O O O Si O Si O O Si Si Si O O O O Si O O Si O O O Si O O O Si O Si O O O O O O O Si Si O O O O O O O Si Si Si O Si O O Si O O Hf Hf Hf Hf Hf O O O Hf Hf O Hf Hf O O O O O O Hf O O O O O O Hf Hf O Hf O O O O O O Hf O O O Hf O Hf O Hf Hf O O O O O Hf O Hf O O O O O Hf Hf O Hf Hf O O O O O O O O O O O B B B O O O Ce O Ce O O Ce O O O O Ce O B", "tags": "1111001010010000000001011110000101010010101000101011001100011111111100112221222221112211211212121111121211121212221211212212121212211221211121221111111111111111111111", "positions_angstrom": [[7.065, 4.755, 8.998], [5.196, 2.748, 12.322], [3.092, 1.03, 10.551], [3.619, 2.592, 19.194], [0.617, 8.298, 5.661], [5.634, 7.336, 8.341], [5.509, 4.097, 11.527], [6.863, 6.361, 8.791], [0.131, 9.371, 11.956], [8.092, 10.269, 7.737], [0.619, 5.64, 5.796], [5.052, 8.01, 9.675], [3.835, 1.949, 5.17], [0.667, 4.243, 6.626], [4.625, 6.351, 7.515], [8.202, 0.136, 6.142], [4.425, 3.103, 7.412], [7.179, 9.641, 5.33], [0.771, 4.534, 8.225], [8.822, 2.155, 8.371], [4.677, 1.736, 8.25], [5.827, 4.13, 9.884], [8.435, 2.931, 7.004], [2.539, 8.719, 9.306], [8.863, 2.634, 11.947], [2.999, 6.003, 11.357], [2.434, 0.54, 13.181], [1.352, 7.004, 6.256], [7.817, 1.752, 6.02], [5.42, 7.312, 5.169], [9.778, 3.491, 6.304], [0.178, 9.325, 10.33], [3.579, 0.453, 5.813], [1.516, 6.193, 18.129], [2.006, 3.444, 6.194], [3.746, 8.638, 10.375], [9.753, 10.49, 5.662], [1.272, 7.04, 7.89], [3.949, 0.257, 13.595], [5.799, 8.831, 5.735], [3.964, 10.166, 10.858], [2.869, 7.014, 5.708], [2.49, 1.63, 11.919], [7.788, 0.97, 8.785], [6.238, 1.427, 8.574], [0.658, 9.84, 6.158], [8.377, 4.458, 9.926], [2.009, 0.063, 5.604], [0.118, 6.385, 10.102], [0.725, 9.852, 7.767], [8.048, 0.628, 10.328], [9.562, 0.023, 12.374], [3.978, 0.544, 7.391], [3.627, 3.347, 6.016], [0.11, 6.356, 11.717], [1.814, 0.71, 9.622], [5.976, 8.555, 7.328], [4.214, 4.76, 5.417], [7.401, 4.099, 7.527], [3.327, 7.585, 11.537], [10.27, 7.805, 12.346], [4.001, 2.017, 9.69], [8.391, 4.176, 11.517], [1.204, 5.889, 9.011], [8.34, 0.994, 11.884], [4.265, 5.126, 11.777], [1.284, 9.743, 9.238], [6.966, 4.605, 12.133], [4.566, 9.791, 5.252], [4.319, 6.324, 5.912], [1.579, 5.743, 12.193], [2.604, 5.671, 9.804], [6.952, 4.364, 22.299], [9.54, 2.611, 23.398], [4.29, 9.613, 23.39], [0.292, 6.27, 19.738], [9.542, 9.611, 23.395], [8.393, 0.864, 23.823], [5.543, 6.112, 21.815], [2.822, 6.113, 22.01], [1.706, 4.364, 22.302], [5.752, 6.044, 19.606], [2.423, 4.019, 16.865], [2.104, 2.256, 16.024], [9.539, 6.11, 23.397], [5.584, 4.367, 23.774], [9.529, 8.001, 19.863], [9.777, 3.467, 18.253], [0.333, 7.866, 23.764], [4.171, 2.654, 15.115], [6.687, 0.866, 20.183], [1.706, 7.864, 22.294], [0.1, 2.878, 15.604], [8.392, 4.364, 23.826], [10.28, 5.205, 14.654], [0.333, 4.359, 23.772], [4.076, 7.192, 16.922], [1.616, 0.756, 20.207], [2.849, 7.766, 18.358], [8.327, 7.792, 18.211], [5.068, 0.662, 18.108], [6.955, 7.859, 22.296], [8.742, 7.171, 16.266], [2.819, 2.616, 22.014], [8.054, 9.176, 15.18], [1.684, 9.481, 18.15], [6.937, 9.348, 17.922], [0.295, 2.606, 21.816], [2.938, 0.582, 18.664], [8.074, 6.11, 22.004], [6.717, 7.857, 20.139], [5.54, 2.622, 21.814], [6.956, 0.864, 22.296], [2.819, 9.615, 22.002], [0.121, 9.674, 19.52], [5.582, 0.865, 23.763], [2.978, 4.515, 18.619], [5.874, 9.652, 19.59], [8.393, 7.857, 23.823], [2.458, 3.915, 14.262], [8.068, 2.616, 22.009], [3.143, 7.868, 23.821], [9.564, 0.88, 19.64], [4.29, 2.615, 23.4], [1.533, 7.86, 20.172], [1.704, 0.864, 22.296], [7.071, 0.755, 12.797], [3.142, 0.862, 23.822], [4.545, 5.005, 14.861], [0.292, 9.615, 21.81], [5.583, 7.864, 23.767], [5.585, 6.01, 16.234], [5.544, 1.478, 13.89], [3.142, 4.367, 23.831], [4.291, 6.114, 23.4], [0.27, 2.388, 19.534], [5.542, 9.61, 21.807], [1.391, 4.353, 20.078], [7.263, 4.451, 16.191], [5.032, 4.581, 18.143], [0.298, 6.109, 21.817], [9.248, 5.956, 18.53], [0.333, 0.859, 23.77], [8.066, 9.611, 22.014], [1.374, 1.727, 17.88], [3.951, 9.281, 19.32], [7.159, 2.343, 17.347], [4.754, 0.532, 16.729], [7.129, 3.089, 16.143], [7.828, 7.829, 15.442], [1.533, 1.3, 14.275], [6.777, 4.42, 20.179], [3.374, 0.633, 16.586], [7.994, 0.233, 16.546], [6.665, 7.214, 15.11], [5.883, 2.675, 19.215], [3.777, 6.291, 19.52], [7.16, 2.338, 15.004], [9.626, 4.807, 16.64], [1.564, 9.75, 12.618], [9.578, 5.136, 12.125], [5.673, 0.352, 15.79], [6.631, 6.633, 17.93], [0.48, 3.592, 13.646], [9.456, 9.502, 17.735], [3.777, 3.926, 14.727]]}, "structure_after_r2SCAN": {"cell_angstrom": [10.5, 10.5, 29.0], "elements": "Si O Si O O Si Si O Si O O O O Si O Si O O O O Si O Si O O Si Si Si O O O O Si O O Si O O O Si O O O Si O Si O O O O O O O Si Si O O O O O O O Si Si Si O Si O O Si O O Hf Hf Hf Hf Hf O O O Hf Hf O Hf Hf O O O O O O Hf O O O O O O Hf Hf O Hf O O O O O O Hf O O O Hf O Hf O Hf Hf O O O O O Hf O Hf O O O O O Hf Hf O Hf Hf O O O O O O O O O O O B B B O O O Ce O Ce O O Ce O O O O Ce O B", "tags": "1111001010010000000001011110000101010010101000101011001100011111111100112221222221112211211212121111121211121212221211212212121212211221211121221111111111111111111111", "positions_angstrom": [[7.078, 4.757, 9.005], [5.257, 2.76, 12.346], [3.105, 1.038, 10.568], [3.916, 2.591, 19.349], [0.617, 8.298, 5.661], [5.634, 7.336, 8.341], [5.536, 4.11, 11.541], [6.863, 6.361, 8.791], [0.173, 9.397, 11.984], [8.092, 10.269, 7.737], [0.619, 5.64, 5.796], [5.064, 8.01, 9.679], [3.835, 1.949, 5.17], [0.667, 4.243, 6.626], [4.625, 6.351, 7.515], [8.202, 0.136, 6.142], [4.425, 3.103, 7.412], [7.179, 9.641, 5.33], [0.771, 4.534, 8.225], [8.822, 2.155, 8.371], [4.677, 1.736, 8.25], [5.845, 4.13, 9.897], [8.435, 2.931, 7.004], [2.574, 8.746, 9.272], [8.836, 2.638, 11.933], [3.007, 6.005, 11.356], [2.474, 0.596, 13.232], [1.352, 7.004, 6.256], [7.817, 1.752, 6.02], [5.42, 7.312, 5.169], [9.778, 3.491, 6.304], [0.242, 9.326, 10.358], [3.579, 0.453, 5.813], [1.781, 6.175, 18.269], [2.006, 3.444, 6.194], [3.756, 8.644, 10.368], [9.753, 10.49, 5.662], [1.272, 7.04, 7.89], [3.991, 0.299, 13.644], [5.799, 8.831, 5.735], [3.961, 10.165, 10.876], [2.869, 7.014, 5.708], [2.524, 1.649, 11.942], [7.788, 0.97, 8.785], [6.238, 1.427, 8.574], [0.658, 9.84, 6.158], [8.393, 4.472, 9.934], [2.009, 0.063, 5.604], [0.127, 6.386, 10.118], [0.725, 9.852, 7.767], [8.044, 0.622, 10.327], [9.598, 0.054, 12.363], [3.978, 0.544, 7.391], [3.627, 3.347, 6.016], [0.12, 6.366, 11.732], [1.823, 0.732, 9.635], [5.976, 8.555, 7.328], [4.214, 4.76, 5.417], [7.401, 4.099, 7.527], [3.316, 7.589, 11.521], [10.312, 7.822, 12.365], [4.014, 2.015, 9.696], [8.409, 4.188, 11.528], [1.201, 5.889, 9.012], [8.353, 1.002, 11.878], [4.268, 5.119, 11.78], [1.31, 9.761, 9.235], [6.986, 4.652, 12.132], [4.566, 9.791, 5.252], [4.319, 6.324, 5.912], [1.592, 5.745, 12.205], [2.6, 5.663, 9.81], [7.262, 4.359, 22.432], [9.849, 2.606, 23.53], [4.598, 9.608, 23.523], [0.567, 6.262, 19.881], [9.851, 9.606, 23.528], [8.702, 0.859, 23.956], [5.852, 6.107, 21.947], [3.131, 6.108, 22.143], [2.015, 4.359, 22.434], [6.027, 6.034, 19.745], [2.784, 4.023, 16.981], [2.29, 2.323, 16.12], [9.848, 6.105, 23.53], [5.893, 4.362, 23.907], [9.809, 8.003, 20.026], [9.986, 3.516, 18.483], [0.642, 7.861, 23.896], [4.299, 2.698, 15.129], [6.94, 0.851, 20.28], [2.015, 7.859, 22.427], [0.321, 3.02, 15.795], [8.701, 4.359, 23.958], [10.315, 5.261, 14.726], [0.642, 4.354, 23.904], [4.313, 7.213, 17.056], [1.909, 0.763, 20.332], [3.086, 7.777, 18.494], [8.556, 7.814, 18.412], [5.312, 0.672, 18.18], [7.264, 7.854, 22.428], [8.96, 7.198, 16.446], [3.128, 2.611, 22.147], [8.294, 9.168, 15.298], [1.914, 9.499, 18.272], [7.115, 9.31, 18.017], [0.604, 2.601, 21.948], [3.176, 0.611, 18.765], [8.383, 6.105, 22.136], [7.011, 7.863, 20.244], [5.849, 2.617, 21.947], [7.265, 0.859, 22.429], [3.128, 9.609, 22.135], [0.387, 9.684, 19.693], [5.891, 0.86, 23.895], [3.251, 4.521, 18.754], [6.103, 9.645, 19.722], [8.702, 7.852, 23.956], [2.606, 4.044, 14.379], [8.377, 2.61, 22.142], [3.452, 7.862, 23.954], [9.853, 0.887, 19.849], [4.599, 2.61, 23.533], [1.813, 7.852, 20.297], [2.013, 0.858, 22.429], [7.107, 0.728, 12.819], [3.452, 0.857, 23.954], [4.748, 5.047, 14.98], [0.6, 9.61, 21.943], [5.892, 7.859, 23.9], [5.799, 6.041, 16.358], [5.614, 1.486, 13.922], [3.451, 4.362, 23.964], [4.6, 6.109, 23.532], [0.528, 2.411, 19.695], [5.851, 9.604, 21.94], [1.687, 4.346, 20.212], [7.443, 4.45, 16.27], [5.304, 4.562, 18.304], [0.607, 6.104, 21.95], [9.497, 5.988, 18.688], [0.642, 0.854, 23.902], [8.374, 9.606, 22.146], [1.619, 1.794, 18.017], [4.188, 9.306, 19.441], [7.394, 2.334, 17.352], [4.954, 0.564, 16.81], [7.295, 3.085, 16.159], [8.063, 7.828, 15.591], [1.633, 1.401, 14.352], [7.057, 4.409, 20.306], [3.578, 0.71, 16.682], [8.158, 0.206, 16.684], [6.905, 7.22, 15.236], [6.151, 2.675, 19.332], [4.054, 6.303, 19.639], [7.235, 2.401, 14.995], [9.726, 4.836, 16.817], [1.577, 9.809, 12.694], [9.606, 5.134, 12.149], [5.84, 0.36, 15.841], [6.891, 6.593, 18.052], [0.609, 3.723, 13.773], [9.632, 9.541, 17.926], [3.935, 4.004, 14.815]]}, "run_times": ["melt and quench of 2 cells with the learned potential PET-MAD, 64 runs (166 atoms): 3,548 to 6,232 s each on 4 vCPUs (AMD EPYC, Intel Xeon).", "r²SCAN relaxation, 127 runs (166 atoms): 503 to 9,206 s each on 16 vCPUs (AMD EPYC, Intel Xeon).", "HSE06 single point, 4 runs (166 atoms): 653 to 1,732 s each on 16 vCPUs (AMD EPYC, Intel Xeon)."]}